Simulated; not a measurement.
{"formula": "AgBiSnS4", "space_group": "Imma", "property": "band gap", "method": {"name": "HSE06, without phonons or spin–orbit coupling, but for the values that name the coupling", "program": "dft", "known_error": "In our tests on 80 compounds of Cu or Ag, HSE06 missed the measured gap by 0.35 eV on average, and was usually too narrow."}, "notes": ["The change that spin–orbit coupling makes to the gap is from HSE06 made self-consistent with it.", "Coordinates of k are in the reciprocal axes of the conventional cell."], "structure": {"cell": {"a": 7.722, "b": 7.891, "c": 11.138}, "sites": [["Ag", "4e", 0, 0.25, 0.6272], ["Bi", "4a", 0, 0, 0], ["Sn", "4c", 0.25, 0.25, 0.25], ["S", "8h", 0, 0.0242, 0.2522], ["S", "8i", 0.2527, 0.25, 0.0222]], "relaxed_in": "r²SCAN+rVV10", "starting_structure": "a calculated one from the Alexandria database"}, "values": {"band_gap_eV": 0.8, "gap_type": "indirect", "valence_top_at": "zone-boundary point k = (0, 0, 1)", "conduction_bottom_at": "Γ", "least_direct_gap_eV": 1.36, "least_direct_gap_at": "Γ", "band_gap_with_spin_orbit_eV": 0.76, "least_direct_gap_with_spin_orbit_eV": 1.35}, "ground_state": {"method": "r²SCAN+rVV10", "program": "dft", "energy_above_hull_meV_per_atom": 26, "band_gap_eV": 0.38, "band_gap_with_spin_orbit_eV": 0.35, "magnetic_order": "none"}, "notes_on_the_results": {"notes": ["The coupling changes the ground state's gap, and its direct gaps on average, by so little that the bands are taken not to be inverted by it."]}, "run_times": {"this_property": ["HSE06 single point with band energies, 3 runs (14 atoms): from 24 s (16 k-points, bands at 3 k-points) to 40 s (48 k-points, bands at 3 k-points) on 16 vCPUs (AMD EPYC), summing to 90 s.", "HSE06 single point, 3 runs (14 atoms): from 27 s (16 k-points) to 71 s (48 k-points) on 16 vCPUs (AMD EPYC), summing to 2.3 min.", "HSE06+SOC single point with band energies (14 atoms, 3×3×3 k-mesh, bands at 1 k-point): 1.8 min on 32 vCPUs (AMD EPYC).", "Together these used 2.0 vCPU-hours."]}}